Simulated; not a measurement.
{"formula": "C10H8Cl2N2O2", "space_group": "Cc", "property": "band gap", "method": {"name": "HSE06, without phonons or spin–orbit coupling, but for the values that name the coupling", "program": "dft", "known_error": "In our tests on crystals of molecules or rare-gas atoms, HSE06's gap was 2 to 4.6 eV narrower than our G₀W₀'s and 3.8 narrower than one measured band gap, though 0.3 above one edge of absorption."}, "notes": ["HSE06's band edges were sought on its k-mesh, at points where the ground state's bands lie at or near their edges, and where its own levels pointed to a narrower gap. So a place that symmetry doesn't fix is usually taken from those bands, and is only rough.", "Coordinates of k are in the reciprocal axes of the conventional cell."], "values": {"band_gap_eV": 4.38, "gap_type": "indirect, but nearly direct", "valence_top_at": "zone-boundary point k = (0.5, 0.5, 0)", "conduction_bottom_at": "Γ", "least_direct_gap_eV": 4.4, "least_direct_gap_at": "near k = (0, 0.24, 0)", "band_gap_with_spin_orbit_eV": 4.38}, "structure": {"cell": {"a": 12.983, "b": 10.769, "c": 7.321, "beta": 103.54}, "sites": [["C", "4a", 0, 0.099, 0], ["C", "4a", 0.05, 0.1574, 0.8609], ["C", "4a", 0.092, 0.2494, 0.2313], ["C", "4a", 0.1021, 0.265, 0.8917], ["C", "4a", 0.1185, 0.3297, 0.0743], ["C", "4a", 0.2133, 0.2231, 0.301], ["C", "4a", 0.2361, 0.3376, 0.1908], ["C", "4a", 0.2529, 0.1052, 0.2388], ["C", "4a", 0.3209, 0.1039, 0.1276], ["C", "4a", 0.3605, 0.2177, 0.0551], ["H", "4a", 0.0356, 0.1123, 0.725], ["H", "4a", 0.0646, 0.305, 0.3346], ["H", "4a", 0.1314, 0.3103, 0.7816], ["H", "4a", 0.2266, 0.0196, 0.2919], ["H", "4a", 0.2462, 0.4211, 0.2775], ["H", "4a", 0.3528, 0.0177, 0.0883], ["H", "4a", 0.3555, 0.4054, 0.0603], ["H", "4a", 0.4789, 0.3846, 0.766], ["O", "4a", 0.4294, 0.2132, 0.9641], ["O", "4a", 0.4385, 0.4905, 0.4543], ["N", "4a", 0.0205, 0.1481, 0.1738], ["N", "4a", 0.3203, 0.3273, 0.0971], ["Cl", "4a", 0.0523, 0.4773, 0.0314], ["Cl", "4a", 0.2633, 0.2313, 0.5539]], "relaxed_in": "r²SCAN+rVV10", "starting_structure": "a measured one from the Crystallography Open Database"}, "ground_state": {"method": "r²SCAN+rVV10", "program": "dft", "energy_above_hull_meV_per_atom": 332, "band_gap_eV": 3.31, "magnetic_order": "none"}, "notes_on_the_results": {"notes": ["Spin–orbit coupling doesn't change the gap in r²SCAN on this structure, and so is taken not to change HSE06's.", "The remaining notes are on the crystal's structure and ground state.", "Another structure of this formula, a measured one (COD 4508711) in space group Fdd2, made of separate C₅H₄ONCl molecules, lies 16 meV per atom below the crystal."]}, "run_times": {"this_property": ["HSE06 single point with band energies (48 atoms, 12 k-points, bands at 5 k-points): 61 s on 16 vCPUs (Intel Xeon).", "r²SCAN single point, 2 runs (48 atoms): 10 s (24 k-points) and 19 s (80 k-points) on 16 vCPUs.", "r²SCAN single point with band energies, 4 runs (48 atoms, 24 k-points): from 7 s (bands at 8 k-points) to 20 s (bands at 67 k-points) on 16 vCPUs, summing to 51 s.", "r²SCAN+SOC single point with band energies (48 atoms, 24 k-points, with a search for the band edges over many further k-points): 64 s on 16 vCPUs (AMD EPYC).", "Together these used 55 vCPU-minutes.", "Of these, the runs added for a study of the band edges with spin–orbit coupling (methods run: r²SCAN, r²SCAN+SOC) used 38 vCPU-minutes.", "A calculation may also rest on runs that weren't added for it."]}}